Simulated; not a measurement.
{"formula": "Na2CoHfF8", "space_group": "Cmmm", "property": "effective masses", "method": {"name": "r²SCAN+U without spin–orbit coupling or phonons, as the bare bands' conductivity masses, averaged over each edge's carriers at 300 K", "program": "The DFT code and BoltzTraP2 26.3.1"}, "notes": ["A carrier's mass is the harmonic mean over directions.", "The distance to the next band is the least at one k-point, among the states within 0.1 eV of the edge.", "A density-of-states mass is that of one band with both spins which would hold as many carriers.", "The moments are held in their order, which a real crystal may have lost at 300 K. Another order, even of nearly the same energy, can halve or double a heavy mass.", "Values are capped at 50 mₑ. A heavier mass is only rough, and the interpolation's noise can make it far too light.", "These masses can depend strongly on the U, and with the same U two codes differed by a quarter in one of our tests. Real carriers in such a crystal may hop as small polarons, which are left out.", "Coordinates of k are in the reciprocal axes of the conventional cell.", "The remaining notes are on the crystal's structure and ground state.", "In our tests on five chlorides and bromides, the gap in r²SCAN with a U was up to 1.5 eV too narrow. We have tested no fluoride, whose gap may be several eV too narrow.", "r²SCAN+U can choose the wrong magnetic order, or give one to a crystal that really has none."], "caution": "Some of these results are doubtful; see the notes after them.", "values": {"electron_mass_mₑ": "over 50", "electron_masses_by_direction_mₑ": {"along a": "over 50", "along b": "over 50", "along c": "over 50"}, "electron_density_of_states_mass_mₑ": 23, "effective_density_of_conduction_states_at_300_K_per_cm3": 2.8e+21, "conduction_bottom_at": "zone-boundary point k = (0, 1, 0)", "distance_to_the_next_conduction_band_of_its_spin_eV": 0.38, "distance_to_the_conduction_bottom_of_the_other_spin_eV": 0.8, "hole_mass_mₑ": "over 50", "hole_masses_by_direction_mₑ": {"along a": "over 50", "along b": "over 50", "along c": "over 50"}, "hole_density_of_states_mass_mₑ": 22, "effective_density_of_valence_states_at_300_K_per_cm3": 2.7e+21, "valence_top_at": "Γ", "distance_to_the_next_valence_band_of_its_spin_eV": 0.67, "distance_to_the_valence_top_of_the_other_spin_eV": 0.68}, "structure": {"cell": {"a": 6.931, "b": 7.249, "c": 6.594}, "sites": [["Na", "4k", 0, 0, 0.2358], ["Co", "2b", 0.5, 0, 0], ["Hf", "2c", 0.5, 0, 0.5], ["F", "4g", 0.2268, 0, 0], ["F", "4h", 0.2129, 0, 0.5], ["F", "8n", 0, 0.3176, 0.2691]], "relaxed_in": "r²SCAN+U (U = 2.3 eV on Co)", "starting_structure": "a calculated one from the Alexandria database"}, "ground_state": {"method": "r²SCAN+U", "program": "dft", "energy_above_hull_meV_per_atom": 73, "magnetic_order": "ferromagnetic", "kind_of_order_is_decided_in_this_method": false}, "notes_on_the_results": {"notes": ["Electrons, whose edge lies at the zone-boundary point k = (0, 1, 0): 88 mₑ along a, 150 along b and 200 along c, with a harmonic mean of 130. Their density-of-states mass, that of one band with both spins which would hold as many carriers as all their valleys do, is 23.3 mₑ. At the edge's own wavevector, the next band of its spin lies 0.74 eV higher. Among the states within 0.1 eV of the edge, that vertical distance falls to about 0.38 eV. The other spin's edge lies about 0.80 eV higher.", "Holes, whose edge lies at Γ: 64 mₑ along a, 300 along b and 920 along c, with a harmonic mean of 150. Their density-of-states mass, that of one band with both spins which would hold as many carriers as all their valleys do, is 22.4 mₑ. At the edge's own wavevector, the next band of its spin lies 0.77 eV lower. Among the states within 0.1 eV of the edge, that vertical distance falls to about 0.67 eV. The other spin's edge lies about 0.68 eV lower.", "The remaining notes are on the crystal's structure and ground state.", "The magnetic order is undecided, since the lowest states are too close to rank with confidence."], "on_the_method": {"known_error": "We have no test on magnets or on bands as narrow as its electrons' and holes', whose masses depend strongly on the functional and the U, and whose real carriers often hop as small polarons."}}, "run_times": {"this_property": ["r²SCAN+U single point with band energies, 5 runs (12 atoms, 256 k-points, spin-polarised): from 8 s (bands at 63 k-points) to 34 s (bands at 320 k-points) on 16 vCPUs, summing to 96 s.", "BoltzTraP2, band interpolation and Boltzmann transport (12 atoms, 3 bands, 67 irreducible k-points): 3 s on 4 vCPUs (Intel Xeon).", "Together these used 26 vCPU-minutes."]}}